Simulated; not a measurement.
{"formula": "C18H17F3N2", "space_group": "P-1", "property": "effective masses", "method": {"name": "r²SCAN+rVV10 without spin–orbit coupling or phonons, as the bare bands' conductivity masses, averaged over each edge's carriers at 300 K", "program": "The DFT code and BoltzTraP2 26.3.1"}, "notes": ["A carrier's mass is the harmonic mean over directions.", "The distance to the next band is the least at one k-point, among the states within 0.1 eV of the edge.", "A density-of-states mass gives the effective density of states at 300 K, and can lie under the conductivity mass where a band isn't parabolic.", "Values are capped at 50 mₑ. A heavier mass is only rough, and the interpolation's noise can make it far too light.", "Coordinates of k are in the reciprocal axes of the conventional cell.", "The remaining notes are on the crystal's structure and ground state.", "In a crystal of molecules, the gap in r²SCAN+rVV10 was typically 35 to 45% narrower than by G₀W₀ in our tests."], "values": {"electron_mass_mₑ": "over 50", "electron_masses_by_direction_mₑ": {"at 11° from [011]": 32, "at 14° from the normal to the bc plane": "over 50", "at 16° from [11−1]": "over 50"}, "electron_density_of_states_mass_mₑ": 18, "effective_density_of_conduction_states_at_300_K_per_cm3": 1.9e+21, "conduction_bottom_at": "near k = (0.34, 0.33, 0.22)", "distance_to_the_next_conduction_band_eV": 0.0, "hole_mass_mₑ": 20, "hole_masses_by_direction_mₑ": {"at 7° from a": 9.6, "at 7° from [1−1−1]": 44, "at 13° from [01−1]": 49}, "hole_density_of_states_mass_mₑ": 8.6, "effective_density_of_valence_states_at_300_K_per_cm3": 6.3e+20, "valence_top_at": "zone-boundary point k = (0.5, 0, 0)", "distance_to_the_next_valence_band_eV": 0.08}, "structure": {"cell": {"a": 8.657, "b": 9.314, "c": 11.24, "alpha": 84.14, "beta": 68.68, "gamma": 64.87}, "sites": [["C", "2i", 0.0245, 0.2796, 0.4175], ["C", "2i", 0.0592, 0.4587, 0.2492], ["C", "2i", 0.0313, 0.6314, 0.6782], ["C", "2i", 0.0393, 0.1625, 0.9238], ["C", "2i", 0.0445, 0.0721, 0.7178], ["C", "2i", 0.1139, 0.142, 0.0183], ["C", "2i", 0.1291, 0.0554, 0.8174], ["C", "2i", 0.1691, 0.282, 0.4429], ["C", "2i", 0.2036, 0.4616, 0.2747], ["C", "2i", 0.2574, 0.3746, 0.3717], ["C", "2i", 0.2327, 0.1863, 0.5461], ["C", "2i", 0.2788, 0.014, 0.0074], ["C", "2i", 0.296, 0.9285, 0.8061], ["C", "2i", 0.3584, 0.9061, 0.4037], ["C", "2i", 0.3706, 0.9071, 0.9005], ["C", "2i", 0.3679, 0.4287, 0.8575], ["C", "2i", 0.4331, 0.7567, 0.3351], ["C", "2i", 0.441, 0.2775, 0.7839], ["H", "2i", -0.0185, 0.475, 0.8273], ["H", "2i", -0.0007, 0.9779, 0.7225], ["H", "2i", 0.0441, 0.7934, 0.5289], ["H", "2i", 0.0753, 0.814, 0.2651], ["H", "2i", 0.043, 0.2265, 0.1004], ["H", "2i", 0.0913, 0.7392, 0.0659], ["H", "2i", 0.1447, 0.6342, 0.6964], ["H", "2i", 0.1846, 0.2637, 0.6307], ["H", "2i", 0.2767, 0.5295, 0.2172], ["H", "2i", 0.3363, -0.0024, 0.0816], ["H", "2i", 0.3697, 0.3774, 0.3917], ["H", "2i", 0.3663, 0.8444, 0.7235], ["H", "2i", 0.3824, 0.134, 0.5123], ["H", "2i", 0.3842, 0.669, 0.3843], ["H", "2i", 0.4032, 0.9971, 0.3563], ["H", "2i", 0.39, 0.1923, 0.8351], ["H", "2i", 0.4994, 0.8069, 0.891], ["N", "2i", 0.1703, 0.0613, 0.5878], ["N", "2i", 0.2398, 0.9269, 0.5198], ["F", "2i", 0.1847, 0.4861, 0.9199], ["F", "2i", 0.3998, 0.5453, 0.785], ["F", "2i", 0.4389, 0.4143, 0.9502]], "relaxed_in": "r²SCAN+rVV10", "starting_structure": "a measured one from the Crystallography Open Database"}, "ground_state": {"method": "r²SCAN+rVV10", "program": "dft", "energy_above_hull_meV_per_atom": 277, "magnetic_order": "none"}, "notes_on_the_results": {"notes": ["Electrons, whose edge lies at a point near k = (0.34, 0.33, 0.22): 31.8 mₑ at 11° from [011], 140 at 14° from the normal to the bc plane and 150 at 16° from [11−1], with a harmonic mean of 66. Their density-of-states mass, with all bands and valleys, is 18.1 mₑ. At the edge's own wavevector, the next band lies 0.04 eV higher. Among the states within 0.1 eV of the edge, that vertical distance falls to zero.", "The remaining notes are on the crystal's structure and ground state.", "Its volume ends 9% smaller than in the measured structure from which it began. The calculation leaves out thermal and zero-point expansion."], "on_the_method": {"known_error": "We have no test on crystals of molecules or on bands as narrow as its electrons' and holes', whose masses depend strongly on the functional, and whose real carriers often hop as small polarons."}}, "run_times": {"this_property": ["r²SCAN+rVV10 single point with band energies, 5 runs (80 atoms, 18 k-points): from 24 s (bands at 1 k-point) to 3.3 min (bands at 320 k-points) on 16 vCPUs (Intel Xeon), summing to 7.7 min.", "BoltzTraP2, band interpolation and Boltzmann transport (80 atoms, 4 bands, 165 irreducible k-points): 2 s on 4 vCPUs (AMD EPYC).", "Together these used 2.1 vCPU-hours."]}}